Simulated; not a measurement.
{"formula": "Ag3SiTe4", "space_group": "I-42m", "property": "Bader charges", "method": {"name": "r²SCAN+rVV10, with Bader's analysis of the density", "program": "our DFT code", "known_error": "In our tests on over 100 crystals, our DFT code's and VASP's mean charges of an element differed by 0.01 e in the median, and by about 0.3 e at most, in perchlorates, where our DFT code's match a calculation with all the electrons."}, "notes": ["A Bader charge is not an oxidation state: in a salt it's usually smaller, and in an alloy it also counts how the atoms share the space.", "Our own script averages the atoms' charges, and gives any maximum of the density on a bond between two like atoms of a non-metal or metalloid to those atoms.", "Electrons between the atoms, as in an electride, count as an atom's unless the density has a maximum there.", "The values leave out spin–orbit coupling."], "values": {"mean_charges_e": {"Ag": 0.14, "Si": 0.86, "Te": -0.32}, "mean_basin_volumes_Å3": {"Ag": 24.7, "Si": 16.9, "Te": 37.2}}, "structure": {"cell": {"a": 6.213, "c": 12.415}, "sites": [["Ag", "2a", 0, 0, 0], ["Ag", "4d", 0, 0.5, 0.25], ["Si", "2b", 0, 0, 0.5], ["Te", "8i", 0.2339, 0.2339, 0.381]], "relaxed_in": "r²SCAN+rVV10", "starting_structure": "a calculated one from the Alexandria database"}, "ground_state": {"method": "r²SCAN+rVV10", "program": "our DFT code", "energy_above_hull_meV_per_atom": 30, "magnetic_order": "none"}, "run_times": {"this_property": ["Our DFT code, r²SCAN+rVV10 single point with Bader charges (8 atoms, 392 k-points): 42 s on 4 vCPUs (AMD EPYC)."]}}